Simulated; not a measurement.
{"formula": "K2Co3V2O8(OH)2", "space_group": "C2/m", "property": "electric field gradients and quadrupole couplings", "method": {"name": "r²SCAN+U (U = 2.3 eV on Co and 1 eV on V)", "program": "dft", "known_error": "In our tests on 74 crystals, none a known magnet or with a U, 83 quadrupole couplings lay typically 10% from the measured ones, but small ones can be far off, and in four salts with nearly degenerate d orbitals Fe's Mössbauer splittings were mostly 1.6 to 3 times too large."}, "notes": ["The gradients are for atoms at rest. Vzz is the tensor's principal value of largest size. A coupling is the size of eQVzz/h, for the isotope's tabulated quadrupole moment Q (Stone, IAEA, INDC(NDS)-0833, 2021). A site's number counts its element's sites in the structure's order.", "The gradients are those of the magnetic state, whose order, uneven filling of the orbitals or slight distortion can give a site a gradient or an asymmetry that the structure's symmetry forbids. Where it makes a site's atoms differ, the largest is given. An NQR line leaves out the hyperfine field of that order, which would split it.", "Our tests had no ²H. Where water or a CH₃, NH₃ or NH₄ group turns, a measured coupling is an average, and can be far smaller.", "The remaining notes are on the crystal's structure and ground state.", "In our tests on oxides, the gap in r²SCAN with a U missed measured ones by 0.5 eV on average, and was about as often too wide as too narrow.", "r²SCAN+U can choose the wrong magnetic order, or give one to a crystal that really has none."], "caution": "Some of these results are doubtful; see the notes after them.", "structure": {"cell": {"a": 15.1, "b": 5.97, "c": 5.25, "beta": 104.72}, "sites": [["K", "4i", 0.2352, 0, 0.2949], ["Co", "2a", 0, 0, 0], ["Co", "4h", 0, 0.261, 0.5], ["V", "4i", 0.3818, 0, 0.9112], ["O", "4i", 0.0704, 0, 0.7158], ["O", "4i", 0.2665, 0, 0.8213], ["O", "4i", 0.4174, 0, 0.2534], ["O", "8j", 0.0823, 0.2613, 0.2222], ["H", "4i", 0.1369, 0, 0.7523]], "relaxed_in": "r²SCAN+U (U = 2.3 eV on Co and 1 eV on V)", "starting_structure": "a calculated one from the Open Quantum Materials Database"}, "values": {"sites": {"K": {"Vzz_1e21_V_per_m2": 2.13, "asymmetry": 0.95, "isotope": "39K", "quadrupole_coupling_size_MHz": 3.11, "highest_NQR_line_MHz": 1.77}, "Co1": {"Vzz_1e21_V_per_m2": 9.78, "asymmetry": 0.14, "isotope": "59Co", "quadrupole_coupling_size_MHz": 99.3, "highest_NQR_line_MHz": 21.2}, "Co2": {"Vzz_1e21_V_per_m2": 9.93, "asymmetry": 0.06, "isotope": "59Co", "quadrupole_coupling_size_MHz": 101, "highest_NQR_line_MHz": 21.6}, "V": {"Vzz_1e21_V_per_m2": -0.37, "asymmetry": 0.11, "Vzz_axis": "at 49° to its shortest bond (to O)", "isotope": "51V", "quadrupole_coupling_size_MHz": 0.467, "highest_NQR_line_MHz": 0.1}, "O1": {"Vzz_1e21_V_per_m2": 10.6, "asymmetry": 0.02, "isotope": "17O", "quadrupole_coupling_size_MHz": 6.59, "highest_NQR_line_MHz": 1.98}, "O2": {"Vzz_1e21_V_per_m2": 2.22, "asymmetry": 0.4, "isotope": "17O", "quadrupole_coupling_size_MHz": 1.37, "highest_NQR_line_MHz": 0.4}, "O3": {"Vzz_1e21_V_per_m2": 3.87, "asymmetry": 0.81, "isotope": "17O", "quadrupole_coupling_size_MHz": 2.39, "highest_NQR_line_MHz": 0.653}, "O4": {"Vzz_1e21_V_per_m2": -3.57, "asymmetry": 0.63, "isotope": "17O", "quadrupole_coupling_size_MHz": 2.21, "highest_NQR_line_MHz": 0.621}, "H": {"Vzz_1e21_V_per_m2": 3.82, "asymmetry": 0.02, "isotope": "2H", "quadrupole_coupling_size_MHz": 0.264, "highest_NQR_line_MHz": 0.199}}}, "ground_state": {"method": "r²SCAN+U", "program": "dft", "energy_above_hull_meV_per_atom": 0, "magnetic_order": "antiferromagnetic"}, "notes_on_the_results": {"notes": ["By Löwdin's projections, V's d orbitals hold 3.27 electrons, and dxy + dx²−y² − (dxz + dyz)/2 − dz² is −0.01, with z along the axis of Vzz. These counts move charge from anions to cations, so they compare only between sites with like neighbours, and to about 0.03 electron. A positive imbalance makes Vzz more positive, but uneven p orbitals, which aren't counted, often outweigh it.", "Where the asymmetry is near 1, Vzz's sign and axis say little.", "The remaining notes are on the crystal's structure and ground state.", "The electrons with a U may settle in several states, and this is the lowest that a search found in this cell."]}, "run_times": {"this_property": ["r²SCAN+U single point with electric field gradients (38 atoms, 105 k-points, spin-polarised): 2.5 min on 16 vCPUs (AMD EPYC).", "r²SCAN+U single point (38 atoms, 105 k-points, spin-polarised): 3.0 min on 16 vCPUs (AMD EPYC).", "Together these used 89 vCPU-minutes."]}}